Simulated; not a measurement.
{"formula": "ScMg4Ag5", "space_group": "P4/mmm", "property": "plasma frequency and Fermi velocity", "method": {"name": "r²SCAN", "program": "The DFT code and BoltzTraP2 26.3.1", "known_error": "In our tests on 28 metals, its plasma frequencies missed the measured ones by 13% in the median and were mostly too high, most of all in the magnets Fe and FeSn, at 1.7 and 2.6 times the measured."}, "notes": ["BoltzTraP2 interpolated the bands from 128 irreducible k-points. The sums over the Fermi surface are at 300 K, without spin–orbit coupling. The plasma frequency is Drude's, unscreened. All electrons are taken to have one mean free path λ, which isn't calculated. Correlations that make electrons heavier are left out."], "structure": {"cell": {"a": 3.316, "c": 16.764}, "sites": [["Sc", "1a", 0, 0, 0], ["Mg", "2g", 0, 0, 0.2048], ["Mg", "2g", 0, 0, 0.4022], ["Ag", "1d", 0.5, 0.5, 0.5], ["Ag", "2h", 0.5, 0.5, 0.1061], ["Ag", "2h", 0.5, 0.5, 0.3049]], "relaxed_in": "r²SCAN", "starting_structure": "a calculated one from the Alexandria database"}, "values": {"plasma_frequency_eV": 6.12, "rms_fermi_velocity_1e5_m_per_s": 8.51, "resistivity_times_mean_free_path_1e-16_ohm_m2": 11.8, "lowest_plasma_frequency_eV": 5.46, "highest_plasma_frequency_eV": 6.43, "resistivity_times_mean_free_path_along_best_axis_1e-16_ohm_m2": 10.4, "resistivity_times_mean_free_path_along_worst_axis_1e-16_ohm_m2": 16.0}, "ground_state": {"method": "r²SCAN", "program": "dft", "energy_above_hull_meV_per_atom": 11, "magnetic_order": "none"}, "notes_on_the_results": {"notes": ["The plasma frequency is 6.43 eV in the ab plane and 5.46 along c, with a root mean square of 6.12. On their own k-mesh, these sums have 0.36 states per eV and atom at the Fermi level.", "The resistivity times λ is 10.4 × 10⁻¹⁶ Ω m² in the ab plane and 16.0 along c, with a harmonic mean of 11.8."]}, "run_times": {"this_property": ["r²SCAN single point with band energies (10 atoms, 288 k-points, bands at 56 k-points): 18 s on 4 vCPUs (AMD EPYC).", "r²SCAN single point with band energies, 2 runs (10 atoms, 288 k-points): 9 s (bands at 128 k-points) and 16 s (bands at 320 k-points) on 16 vCPUs (AMD EPYC).", "BoltzTraP2, band interpolation and Boltzmann transport, 2 runs (10 atoms): 13 s (6 bands, 128 irreducible k-points) and 17 s (8 bands, 56 irreducible k-points) on 4 vCPUs (AMD EPYC).", "Together these used 9.9 vCPU-minutes."]}}